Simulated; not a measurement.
{"formula": "GaCrF5", "space_group": "C2/c", "property": "band gap and magnetic moments under pressure", "method": {"name": "r²SCAN+U (U = 1 eV on Cr), from cells of slightly less and more volume with the shape and atoms relaxed, at 0 K", "program": "dft", "known_error": "In our tests of r²SCAN on nine mostly stiff crystals without moments, the gap's dE/d ln V was on average 1.0 eV from the measured one and its dE/dP 7 meV per GPa, though a soft crystal's error per GPa can be many times that, and those tests say nothing of a magnet's slopes."}, "notes": ["The remaining notes are on the crystal's structure and ground state.", "In our tests on five chlorides and bromides, the gap in r²SCAN with a U was up to 1.5 eV too narrow. We have tested no fluoride, whose gap may be several eV too narrow.", "r²SCAN+U can choose the wrong magnetic order, or give one to a crystal that really has none."], "caution": "Some of these results are doubtful; see the notes after them.", "structure": {"cell": {"a": 8.5, "b": 6.272, "c": 7.484, "beta": 116.08}, "sites": [["Ga", "4a", 0, 0, 0], ["Cr", "4e", 0, 0.4842, 0.25], ["F", "4e", 0, 0.0324, 0.25], ["F", "8f", 0.008, 0.2992, 0.9898], ["F", "8f", 0.2453, 0.0146, 0.6236]], "relaxed_in": "r²SCAN+U (U = 1 eV on Cr)", "starting_structure": "a calculated one from the Alexandria database"}, "values": {"gap_slope_with_pressure_meV_per_GPa": null, "gap_slope_with_log_volume_eV": null, "least_direct_gap_slope_with_log_volume_eV": null, "log_moment_slope_with_log_volume": null, "hydrostatic_bulk_modulus_GPa": null}, "ground_state": {"method": "r²SCAN+U", "program": "dft", "energy_above_hull_meV_per_atom": 60, "band_gap_eV": 1.85, "magnetic_order": "antiferromagnetic"}, "notes_on_the_results": {"notes": ["Under pressure the structure rearranges, with atoms moving by up to 0.21 Å, so the numbers that follow may be far off, and don't count as results. With 2% less and more volume (steps of 0.02 in ln V), and the shape and atoms relaxed, in the same magnetic order, the pressure changes by +1.23 and −1.50 GPa, which is a bulk modulus of 68.2 GPa. Each 1% of volume changes a by 0.24%, b by 0.48% and c by 0.32%, and the angles too. The r²SCAN+U gap changes by −7 meV when squeezed and by −6 meV when stretched. Those make no single slope, as the top of the valence bands moves to another k-point when squeezed. The squeezed side alone gives a dE/d ln V of 0.36 eV and the stretched side −0.28, and neither counts as a result. The least direct gap changes by −3 meV when squeezed and by +4 meV when stretched, so its dE/d ln V is 0.18 eV and its dE/dP is −2.7 meV per GPa. The integral of the spin density's size, which is 0.57 μB per atom, changes by −0.08% when squeezed and by +0.08% when stretched, so d ln m/d ln V is 0.04.", "A small strain leads to a lower energy, so the structure may be unstable, and these results are for it with its symmetry kept."]}, "run_times": {"this_property": ["r²SCAN+U relaxation in a fixed cell, 9 runs (14 atoms, 245 k-points, spin-polarised): from 48 s (5 steps) to 2.6 min (9 steps) on 16 vCPUs, summing to 17 min.", "r²SCAN+U single point with band energies, 3 runs (14 atoms, 245 k-points, spin-polarised): from 26 s (bands at 44 k-points) to 43 s (bands at 63 k-points) on 16 vCPUs (Intel Xeon), summing to 97 s.", "Together these used 5.0 vCPU-hours."]}}